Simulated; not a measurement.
{"formula": "Cu4TiS4", "space_group": "I-42m", "property": "electronic permittivity and Born charges", "method": {"name": "HSE06 perturbation theory, with the ions held, on the structure from r²SCAN", "program": "dft", "known_error": "In our tests of HSE06 on 19 crystals without moments, the electronic permittivity was typically 2% from the measured one, and at worst 35% too low."}, "notes": ["Those differ slightly, which adds to the error of any difference between the runs, and can by itself fail a check.", "The indices and the reflectance, at normal incidence, hold well below the gap and above the vibrations, and the polarisability is by Clausius and Mossotti's relation. A single permittivity is a mean over directions, and the single index and the reflectance follow from the mean electronic permittivity. The principal indices are listed lowest first, and the birefringence is their spread.", "Tensors have x along a and y in the plane of a and b, and a Born tensor is that of the atom at its site's listed position, with a row for each direction of the field. An element's sites are numbered in the structure's order.", "The structure's stability wasn't tested in HSE06.", "The remaining notes are on the crystal's structure and ground state.", "r²SCAN puts Cu's and Ag's filled d levels too high, so such a compound's gap is typically 0.6 to 1.1 eV too narrow, and can close."], "values": {"electronic_permittivity": 7.5, "refractive_index": 2.74, "principal_refractive_indices": [2.727, 2.743, 2.743], "birefringence": 0.016, "reflectance_below_the_gap": 0.216, "electronic_polarisability_Å3_per_formula_unit": 25.3, "electronic_permittivity_tensor": [[7.52, 0, 0], [0, 7.52, 0], [0, 0, 7.44]], "born_charges_e": [{"site": "Cu1", "mean": 0.39, "tensor": [[0.57, 0, 0], [0, 0.07, 0], [0, 0, 0.52]]}, {"site": "Cu2", "mean": 0.75, "tensor": [[0.82, -0.1, 0], [-0.1, 0.82, 0], [0, 0, 0.6]]}, {"site": "Ti", "mean": 2.84, "tensor": [[2.83, 0, 0], [0, 2.83, 0], [0, 0, 2.85]]}, {"site": "S", "mean": -1.28, "tensor": [[-1.28, -0.64, -0.66], [-0.64, -1.28, -0.66], [-0.57, -0.57, -1.27]]}]}, "structure": {"cell": {"a": 5.414, "c": 10.552}, "sites": [["Cu", "4c", 0, 0.5, 0], ["Cu", "4e", 0, 0, 0.2585], ["Ti", "2a", 0, 0, 0], ["S", "8i", 0.2442, 0.2442, 0.1253]], "relaxed_in": "r²SCAN", "starting_structure": "a calculated one from the Materials Project"}, "ground_state": {"method": "r²SCAN", "program": "dft", "energy_above_hull_meV_per_atom": 0, "magnetic_order": "none"}, "run_times": {"this_property": ["HSE06 single point (9 atoms, 32 k-points): 14 s on 16 vCPUs (AMD EPYC).", "HSE06 DFPT permittivity and Born charges with their ground state (9 atoms, 32 k-points): 7.3 min on 16 vCPUs (AMD EPYC).", "HSE06 DFPT permittivity and Born charges with their ground state (9 atoms, 147 k-points): 11 min on 32 vCPUs (AMD EPYC).", "r²SCAN DFPT permittivity and Born charges with their ground state (9 atoms, 32 k-points): 96 s on 4 vCPUs (AMD EPYC).", "r²SCAN DFPT permittivity and Born charges with their ground state (9 atoms, 5×5×5 k-mesh, further k-points of its own for the field's response): 15 s on 16 vCPUs (AMD EPYC).", "Together these used 7.9 vCPU-hours."]}}